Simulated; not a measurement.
{"formula": "CuFeCr4Se4S4", "space_group": "F-43m", "property": "effective masses", "method": {"name": "r²SCAN without spin–orbit coupling or phonons, as the bare bands' conductivity masses, averaged over each edge's carriers at 300 K", "program": "The DFT code and BoltzTraP2 26.3.1", "known_error": "We have no test on magnets or on bands as narrow as its electrons', whose masses depend strongly on the functional, and whose real carriers often hop as small polarons."}, "notes": ["The distance to the next band is the least at one k-point, among the states within 0.1 eV of the edge.", "A density-of-states mass is that of one band with both spins which would hold as many carriers.", "Spin–orbit coupling splits a degenerate valence top, and in our tests on nine cubic crystals made the holes' density-of-states mass 1.8 times lighter.", "The moments are held in their order, which a real crystal may have lost at 300 K. Another order, even of nearly the same energy, can halve or double a heavy mass.", "The remaining notes are on the crystal's structure and ground state.", "r²SCAN's large moments can open a gap in a chalcogenide or pnictide of Fe, Co or Ni that is really a metal, as FeSe is, though a real gap may also be over twice as wide.", "r²SCAN can choose the wrong magnetic order, or give one to a crystal that really has none."], "caution": "Some of these results are doubtful; see the notes after them.", "values": {"electron_mass_mₑ": 4.3, "electron_density_of_states_mass_mₑ": 4.2, "effective_density_of_conduction_states_at_300_K_per_cm3": 2.2e+20, "conduction_bottom_at": "Γ", "distance_to_the_next_conduction_band_of_its_spin_eV": 0.0, "distance_to_the_conduction_bottom_of_the_other_spin_eV": 0.62, "hole_mass_mₑ": 0.59, "hole_density_of_states_mass_mₑ": 0.9, "effective_density_of_valence_states_at_300_K_per_cm3": 2.1e+19, "valence_top_at": "Γ", "distance_to_the_next_valence_band_of_its_spin_eV": 0.0, "distance_to_the_valence_top_of_the_other_spin_eV": 0.41}, "structure": {"cell": {"a": 10.198}, "sites": [["Cu", "4a", 0, 0, 0], ["Fe", "4c", 0.25, 0.25, 0.25], ["Cr", "16e", 0.6317, 0.6317, 0.6317], ["Se", "16e", 0.3833, 0.3833, 0.3833], ["S", "16e", 0.8662, 0.8662, 0.8662]], "relaxed_in": "r²SCAN", "starting_structure": "a calculated one from the Materials Project"}, "ground_state": {"method": "r²SCAN", "program": "dft", "energy_above_hull_meV_per_atom": 22, "magnetic_order": "ferrimagnetic"}, "notes_on_the_results": {"notes": ["Two bands of one spin meet at the conduction bottom.", "Three bands of one spin meet at the valence top.", "The gap of these bands, 0.26 eV, is well under HSE06's, 0.91, but HSE06 can overstate the gaps of such compounds, so either may be the nearer.", "The real crystal may be a metal, without these band edges."]}, "run_times": {"this_property": ["r²SCAN single point with band energies, 6 runs (14 atoms, 6×6×6 k-mesh, spin-polarised): from 21 s (bands at 16 k-points) to 78 s (bands at 320 k-points) on 16 vCPUs (AMD EPYC), summing to 4.2 min.", "BoltzTraP2, band interpolation and Boltzmann transport (14 atoms, 10 bands, 236 irreducible k-points): 12 s on 4 vCPUs (AMD EPYC).", "Together these used 67 vCPU-minutes."]}}